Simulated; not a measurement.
{"formula": "Zr21S8", "space_group": "I4/m", "property": "orbital make-up of the electronic states", "method": {"name": "r²SCAN, with Löwdin's projections of the states", "program": "our DFT code", "known_error": "In our tests on 61 crystals, our DFT code and VASP agreed within 0.05 eV on a centre and 1 point on a share nine times in ten, but another choice of orbitals often changes a share by 10 to 60% of itself, and typically moves a centre by 0.1 eV, or by 0.3 for an early metal's d and 0.7 for a metal's p."}, "notes": ["Our DFT code projects the states on free atoms' orbitals, made orthogonal by Löwdin's method, and our own script averages over energy, so counts and shares are approximate.", "A shell's centre is the mean energy of the middle 80% of its filled states, over all its element's atoms, and its marks are the means around their 10% and 90% points. Its count includes its share of the bonds, so a formally empty shell has one too.", "Energies are from the Fermi level, and states are counted down to −17 eV. A shell may have gaps between its marks, so its centre is a mean and needn't be a level. Weight in a distant band can pull a mark far out, and the centre too.", "Densities of states are of both spins, and are converged to about 5%, except beside narrow peaks and in dips. Those at the Fermi level are averaged over about 0.1 eV, so beside a steep edge they take in its tail.", "The rest of the states lies in shells that aren't named, such as most elements' outer s, or in no orbital, as between the atoms. Most metals' empty p shells aren't projected on, so their neighbours' counts and shares take in part of that weight."], "values": {"filled_shells": {"Zr 4d": {"electrons_per_atom": 3.1, "centre_eV": -1.79, "lower_mark_eV": -6.1, "upper_mark_eV": -0.4}, "S 3p": {"electrons_per_atom": 4.5, "centre_eV": -5.84, "lower_mark_eV": -6.8, "upper_mark_eV": -4.2}}, "states_at_the_fermi_level_per_eV_per_atom": 0.72, "mean_states_per_eV_per_atom_in_ranges_from_the_fermi_level": {"−1.5 to 0 eV": 0.91, "−0.3 to 0 eV": 0.68, "0 to 0.3 eV": 0.68, "0 to 1.5 eV": 0.7}, "shares_at_the_fermi_level_percent": {"Zr 4d": 87, "S 3p": 3, "the rest": 10}, "states_at_the_fermi_level_per_eV_per_atom_of_its_element": {"Zr 4d": 0.86, "S 3p": 0.068}}, "structure": {"cell": {"a": 17.984, "c": 3.55}, "sites": [["Zr", "2a", 0, 0, 0], ["Zr", "8h", 0.0329, 0.2735, 0], ["Zr", "8h", 0.0845, 0.5466, 0], ["Zr", "8h", 0.1909, 0.3961, 0], ["Zr", "8h", 0.1944, 0.8, 0], ["Zr", "8h", 0.3645, 0.4544, 0], ["S", "8h", 0.067, 0.1328, 0], ["S", "8h", 0.2053, 0.6458, 0]], "relaxed_in": "r²SCAN", "starting_structure": "a calculated one from the Materials Project"}, "ground_state": {"method": "r²SCAN", "program": "our DFT code", "energy_above_hull_meV_per_atom": 12, "magnetic_order": "none"}, "notes_on_the_results": {"notes": ["Within 1.5 eV of the Fermi level the density of states, per eV and atom and averaged over about 0.1 eV, is highest (1.15) at −1.35 eV. Within 1.5 eV of the Fermi level it is lowest (0.59) at +1.40 eV."]}, "run_times": {"this_property": ["Our DFT code, r²SCAN single point with density of states (29 atoms, 10×10×10 k-mesh, 19×19×19 k-mesh for the density of states): 11 min on 16 vCPUs (AMD EPYC)."]}}